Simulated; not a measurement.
{"step": "cyclo[CH(SiH3)CHCHCHCH]* → (Cp)* + SiH3*", "abbreviations": {"Cp": "cyclopentadienyl, C5H5"}, "face": "CsCl-type RuSi(110)", "about": "Part of a network of reactions for the thermal atomic layer deposition of RuSi on itself. The slab was cut from the crystal at rev-vdW-DF2's lattice (a = 2.931 Å), and is 6.3 Å thick, with its lowest 50% of atoms held and Ru and Si outermost. In rev-vdW-DF2 it had the lowest surface energy of 8 endings of 5 low-index faces that aren't polar, each in its smallest cell, at chemical potentials midway between those of the film's equilibria with its two neighbouring solids. In rev-vdW-DF2's tests of this slab with Cl, CO and an adatom, a finer k-mesh than the energies' moved an energy of adsorption by up to 0.03 eV (1.5%), a wider cell (where the site was the same) by 0.02 eV (1.1%), and more held layers by 0.04 eV (2.2%), where the percentages are of those energies' mean size. The film is taken to be this form of the crystal, though it may grow in another, or be amorphous.", "method": "Plane-wave PAW DFT in our DFT code. rev-vdW-DF2 made the structures and vibrations, from starts that learned potentials proposed, and r²SCAN+rVV10, optB88-vdW and RPBE are single points on those structures. optB88-vdW is close kin to rev-vdW-DF2, so their agreement shows little, and RPBE has no dispersion, so it binds large fragments too weakly. A star marks what is adsorbed. Each fragment is alone in its cell on a clean face, where a film that grows is crowded and rough. Energies are electronic, with no zero-point energy unless they say so. The slab is Ru32Si32, with its lowest 32 atoms held, in a cell of 0.97 nm² by 22.5 Å, with a dipole correction. Its k-mesh is 2×2 shifted for structures and 3×3 for energies, which are extrapolated from a Gaussian smearing of 0.2 eV. Each energy had a search for lower electronic states. rev-vdW-DF2's also tested for a magnet, and the other methods have spin only where it found one. Wavenumbers are with the slab held still, so by the reduced mass the stretch of a bond to one of its atoms is too low, by up to about half where that atom is much the lighter. Reactants and products are each at their lowest found, and apart, from runs that aren't among those timed here. For a metal complex that any cycle doses, a whole silane, H2, O2, O3 and N2O, that is only among the forms in which it lands from the gas. Free molecules and solids were relaxed in rev-vdW-DF2 too, in cells and meshes of their own, and each method has one cutoff for them and the slab. Atoms count as bonded within 1.22 times the sum of their covalent radii plus 0.1 Å, and hollows of different stacking aren't told apart.", "search": "The learned potential PET-MAD began 18 scans and 40 guesses with the bonds half made, and refined the lowest, which it also tried at 24 other places. Another learned potential climbed from 32 copies of the lowest tops. DFT tried 3 of the lowest paths, and a lower one may exist. Moves between sites and conformers are taken to be faster than the step. One calculator jumped between all these structures, which is the likely cause of any warning on its trajectory's energy.", "known_errors": ["Against 15 barriers of small molecules on Ru, Rh, Ir and NiAl, derived from measurements (three are those of functionals that match molecular beams, one of them RPBE), the mean absolute error was 0.41 eV (46% of the mean size) in rev-vdW-DF2, 0.50 (55%) in r²SCAN+rVV10, 0.35 (39%) in optB88-vdW and 0.16 (18%) in RPBE. On average rev-vdW-DF2 put the 7 from the gas 0.56 eV (77%) too low, the 5 splittings on the surface 0.29 eV (31%) too low and the 3 recombinations 0.28 eV (22%) too high. In rev-vdW-DF2, 29 differences between them of over 0.2 eV (0.87 on average) were 58% off, and 86% had the right sign. So rev-vdW-DF2 missed our pass mark (0.2 eV and 25%, with differences under 50% off and 85% right in sign). RPBE met it. Trends between faces are barely tested. No measured case had a halogen, a precursor or a large ligand, or was on Mo or a silicide.", "A random 162 steps were searched again on PET-MAD alone, about three times as hard and from another seed. In rev-vdW-DF2 its top was over 0.1 eV lower (about 14% of a typical barrier) in 24, and that much higher in 11. Only 10 of the lower ones were converged saddles that lead to the products, and those were at most 0.5 eV lower.", "As a test of the program alone, VASP made r²SCAN+rVV10 single points on the same structures for 1099 steps of smaller fragments without spin. Its barriers differed from our DFT code's by a mean 0.004 eV (0.6% of their mean size), and by at most 0.03."], "outcome": "The top is a saddle that was converged on DFT's forces, with a negative curvature along its mode. DFT relaxations from its two sides gave the structures before and after it. Those could stop at 0.05 eV/Å, so either may be a shelf and no true minimum.", "top_above_the_reactants_eV": {"rev-vdW-DF2": 1.01, "r²SCAN+rVV10": 1.04, "optB88-vdW": 0.95, "RPBE": 0.9, "range": "0.14 eV, 14% of their mean size (0.09 eV without RPBE)"}, "top_above_the_free_molecule_eV": {"rev-vdW-DF2": -1.46, "r²SCAN+rVV10": -1.65, "optB88-vdW": -1.19, "RPBE": 0.16, "range": "1.81 eV, 162% of their mean size (0.46 eV without RPBE)", "signs": "differ, but only by RPBE's"}, "reaction_energy_eV": {"rev-vdW-DF2": 0.24, "r²SCAN+rVV10": 0.28, "optB88-vdW": 0.15, "RPBE": 0.13, "range": "0.15 eV, 75% of their mean size (0.13 eV without RPBE)", "signs": "agree"}, "rates": {"about": "By transition-state theory, at kT/h over the highest in free energy of the top and the two sides, with no tunnelling, diffusion or count of equivalent paths. Where two fragments meet, a constant is per site, and is to be multiplied by both coverages. The adsorbate's atoms vibrate harmonically on a rigid slab, with imaginary modes and those under 50 cm⁻¹ raised to that, which understates the entropy of what is loosely bound.", "°C": [200, 300, 400], "forward": {"rev-vdW-DF2_zero_point_change_to_the_top_eV": -0.07, "rev-vdW-DF2_prefactor_over_the_top_at_300_°C_per_s": "9.2e+13", "log10_rate_constant_per_s": {"rev-vdW-DF2": [3.8, 5.7, 7.0], "r²SCAN+rVV10": [3.5, 5.4, 6.8], "optB88-vdW": [4.5, 6.2, 7.4], "RPBE": [5.0, 6.7, 7.8], "range": [1.5, 1.3, 1.0], "range_without_RPBE": [1.0, 0.8, 0.6]}}, "backward": {"rev-vdW-DF2_zero_point_change_to_the_top_eV": -0.08, "rev-vdW-DF2_prefactor_over_the_top_at_300_°C_per_s": "2.3e+13", "log10_rate_constant_per_s": {"rev-vdW-DF2": [5.9, 7.3, 8.3], "r²SCAN+rVV10": [6.1, 7.4, 8.4], "optB88-vdW": [5.7, 7.1, 8.1], "RPBE": [6.0, 7.3, 8.3], "range": [0.4, 0.3, 0.3], "range_without_RPBE": [0.4, 0.3, 0.3]}}, "from_the_gas": {"about": "Of an ideal gas that is trapped at every collision, and then either leaves or takes this step, on 15 sites a nm².", "collisions_per_site_and_s_at_10_Pa": [8200.0, 7500.0, 6900.0], "log10_chance_per_collision": {"rev-vdW-DF2": [0.0, 0.0, 0.0], "r²SCAN+rVV10": [0.0, 0.0, 0.0], "optB88-vdW": [0.0, 0.0, 0.0], "RPBE": [-6.7, -6.4, -6.2], "range": [6.7, 6.4, 6.2], "range_without_RPBE": [0.0, 0.0, 0.0]}}}, "in_rev-vdW-DF2": {"apart": {"cyclo[CH(SiH3)CHCHCHCH]*": "Si to 2 Ru and 1 Si; H to 1 Ru (×2); C to 1 Ru (×4)", "(Cp)*": "C to 1 Ru (×4); C to 1 Si", "SiH3*": "Si to 2 Ru; H to 1 Ru"}, "along_the_path": {"before": {"eV_against_the_top_on_the_structures_mesh": -0.99, "parting_Si1–C5_Å": 1.95, "bonded": "Si to 2 Ru and 1 Si; H to 1 Ru (×2); C to 1 Ru (×4)"}, "top": {"eV_against_the_top_on_the_structures_mesh": 0.0, "parting_Si1–C5_Å": 2.78, "bonded": "Si to 2 Ru and 1 Si; H to 1 Ru (×2); C to 1 Ru (×2)"}, "after": {"eV_against_the_top_on_the_structures_mesh": -0.22, "parting_Si1–C5_Å": 3.5, "bonded": "Si to 2 Ru and 1 Si; H to 1 Ru (×2); C to 1 Ru (×2)"}}, "at_the_top": {"bonds_to_the_slab_Å": {"Si1–Ru(s)": [2.31, 2.31], "Si1–Si(s)": [2.68], "H3–Ru(s)": [1.69], "H4–Ru(s)": [1.69], "C9–Ru(s)": [2.36], "C11–Ru(s)": [2.36]}, "own_bonds_Å": {"Si1–H2": 1.49, "Si1–H3": 1.83, "Si1–H4": 1.83, "C5–C7": 1.42, "C7–C9": 1.42, "C9–C11": 1.49, "C5–C13": 1.42, "C11–C13": 1.42}, "bader_charge_e": 0.09, "bader_charges_e": {"Si1": 1.55, "C5": -0.14, "C7": -0.05, "C9": -0.14, "C11": -0.14, "C13": -0.05}, "work_function_eV": {"clean": 5.14, "with_it": 4.25}, "d_band_centre_of_the_bonded_atoms_when_clean_eV": -1.33, "largest_move_of_a_slab_atom_Å": 0.19, "wavenumbers_cm-1": "155i 66 96 118 145 230 251 278 340 346 352 555 573 584 594 688 702 728 739 767 787 811 832 867 939 994 1036 1044 1074 1224 1291 1331 1382 1402 1709 1719 2163 3079 3083 3089 3122 3125", "structure_Å": "Si1 0.00 0.00 1.78; H2 -0.52 0.37 3.13; H3 -0.80 -1.64 1.69; H4 1.28 1.30 1.69; C5 2.02 -1.43 3.03; H6 1.29 -0.91 3.65; C7 1.99 -2.82 2.73; H8 1.16 -3.49 2.93; C9 3.26 -3.22 2.23; H10 3.67 -4.21 2.42; C11 4.12 -2.00 2.23; H12 5.19 -2.06 2.42; C13 3.32 -0.94 2.73; H14 3.68 0.07 2.93; Si(s) -1.63 1.15 0.00; Ru(s) 1.05 1.08 0.03; Ru(s) -0.66 -1.35 0.03; Ru(s) 2.71 -3.66 -0.02; Ru(s) 4.36 -1.33 -0.02"}}, "doubts": ["Some of these results are doubtful; see the notes after them."], "notes_on_the_results": {"doubts": ["On PET-MAD the molecule broke as it landed in 48 of 112 tries, so it probably also has a faster way to split than this one."]}, "run_times": ["a search for a fragment's poses with the learned potential PET-MAD (78 atoms): 971 s on 16 vCPUs (AMD EPYC).", "a search for a step's saddles with the learned potential PET-MAD (78 atoms): 630 s on 16 vCPUs (AMD EPYC).", "rev-vdW-DF2 search for a saddle and its ends in our DFT code, with the learned potential PET-MAD choosing the steps, 2 runs (78 atoms): 241 to 306 s each on 16 vCPUs (AMD EPYC).", "rev-vdW-DF2 relaxation of a slab in our DFT code (64 atoms): 22 s on 16 vCPUs (AMD EPYC).", "rev-vdW-DF2 single point on a slab in our DFT code, with a search for lower electronic states, 3 runs (64 to 78 atoms): 13 to 156 s each on 16 vCPUs (AMD EPYC).", "r²SCAN+rVV10 single point on a slab in our DFT code, with a search for lower electronic states, 2 runs (64 to 78 atoms): 57 to 66 s each on 16 vCPUs (AMD EPYC).", "optB88-vdW single point on a slab in our DFT code, with a search for lower electronic states, 2 runs (64 to 78 atoms): 25 to 28 s each on 16 vCPUs (AMD EPYC).", "RPBE single point on a slab in our DFT code, with a search for lower electronic states, 2 runs (64 to 78 atoms): 15 to 21 s each on 16 vCPUs (AMD EPYC).", "searches for saddles and their ends with a learned potential, and not DFT (78 atoms): 26 s on one shared H100.", "rev-vdW-DF2 force constants of an adsorbate by finite differences in our DFT code, 3 runs (78 atoms): 167 to 283 s each on 16 vCPUs (AMD EPYC)."]}